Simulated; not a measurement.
{"formula": "Zr3NiIr2In2Al", "space_group": "Amm2", "property": "plasma frequency and Fermi velocity", "method": {"name": "r²SCAN", "program": "The DFT code and BoltzTraP2 26.3.1", "known_error": "In our tests on 28 metals, its plasma frequencies missed the measured ones by 13% in the median and were mostly too high, most of all in the magnets Fe and FeSn, at 1.7 and 2.6 times the measured."}, "notes": ["BoltzTraP2 interpolated the bands from 556 irreducible k-points. The sums over the Fermi surface are at 300 K, without spin–orbit coupling. The plasma frequency is Drude's, unscreened. All electrons are taken to have one mean free path λ, which isn't calculated. Correlations that make electrons heavier are left out."], "structure": {"cell": {"a": 3.37, "b": 12.903, "c": 7.427}, "sites": [["Zr", "2a", 0, 0, 0], ["Zr", "4d", 0, 0.1963, 0.384], ["Ni", "2a", 0, 0, 0.5613], ["Ir", "4e", 0.5, 0.1624, 0.0986], ["In", "4e", 0.5, 0.127, 0.7174], ["Al", "2b", 0.5, 0, 0.3293]], "relaxed_in": "r²SCAN", "starting_structure": "a calculated one from the Open Quantum Materials Database"}, "values": {"plasma_frequency_eV": 2.64, "rms_fermi_velocity_1e5_m_per_s": 3.46, "resistivity_times_mean_free_path_1e-16_ohm_m2": 29.4, "lowest_plasma_frequency_eV": 1.25, "highest_plasma_frequency_eV": 4.18, "resistivity_times_mean_free_path_along_best_axis_1e-16_ohm_m2": 13.3, "resistivity_times_mean_free_path_along_worst_axis_1e-16_ohm_m2": 83.9}, "ground_state": {"method": "r²SCAN", "program": "dft", "energy_above_hull_meV_per_atom": 0, "magnetic_order": "none"}, "notes_on_the_results": {"notes": ["The plasma frequency is 4.18 eV along a, 1.36 along b and 1.25 along c, with a root mean square of 2.64. On their own k-mesh, these sums have 0.40 states per eV and atom at the Fermi level.", "The resistivity times λ is 13.3 × 10⁻¹⁶ Ω m² along a, 67.9 along c and 83.9 along b, with a harmonic mean of 29.4."]}, "run_times": {"this_property": ["r²SCAN single point with band energies (9 atoms, 288 k-points, bands at 84 k-points): 42 s on 4 vCPUs (Intel Xeon).", "r²SCAN single point with band energies, 4 runs (9 atoms, 288 k-points): from 11 s (bands at 228 k-points) to 33 s (bands at 556 k-points) on 16 vCPUs, summing to 75 s.", "BoltzTraP2, band interpolation and Boltzmann transport, 3 runs (9 atoms, 5 bands): from 4 s (84 irreducible k-points) to 5 s (556 irreducible k-points) on 4 vCPUs (AMD EPYC), summing to 13 s.", "Together these used 24 vCPU-minutes."]}}